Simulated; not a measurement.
{"formula": "MgRh6P4", "space_group": "P-6m2", "property": "phonon-limited electrical resistivity", "method": {"name": "Harmonic phonons and their coupling to the electrons by linear response in r²SCAN, without spin–orbit coupling, and then the Boltzmann equation, whose result our own script scales to the converged plasma energy", "program": "dft", "known_error": "In our tests it gave 0.35 to 1.6 times the measured resistivities of 37 compounds, and typically 0.85 times."}, "notes": ["The mesh of phonons stands for a supercell 14 Å wide. The electrons' smearing of 0.4 eV, with which the phonons were calculated, can hide a weak charge-density wave. For the sums over the Fermi surface, the phonons and their coupling were interpolated onto a much denser mesh.", "The resistivity that is given without an axis is the inverse of the conductivity's mean over directions, the mean free path is a mean too, and the plasma energy a root mean square.", "In our tests on 20 superconductors, λ in r²SCAN was typically 1.5 times the value inferred from experiment."], "caution": "Some of these results are doubtful; see the notes after them.", "structure": {"cell": {"a": 7.026, "c": 3.532}, "sites": [["Mg", "1a", 0, 0, 0], ["Rh", "3j", 0.5339, 0.4661, 0], ["Rh", "3k", 0.1923, 0.8077, 0.5], ["P", "1c", "1/3", "2/3", 0], ["P", "3k", 0.8135, 0.1865, 0.5]], "relaxed_in": "r²SCAN", "starting_structure": "a measured one from the Crystallography Open Database"}, "values": {"resistivity_300K_microohm_cm": 100, "resistivity_by_axis_300K_microohm_cm": {"a": 100, "c": 100}, "resistivity_rise_300K_percent_per_K": 0.36, "resistivity_77K_microohm_cm": 17, "resistivity_of_8nm_wire_along_best_of_three_axes_300K_microohm_cm": 130, "current_weighted_mean_free_path_300K_nm": 2.6, "drude_lifetime_300K_fs": 7.4, "electronic_thermal_conductivity_by_wiedemann_franz_300K_W_per_m_K": 7.2, "plasma_energy_eV": 2.6, "plasma_energy_by_axis_eV": {"a": 2.6, "c": 2.5}, "root_mean_square_fermi_speed_1e6_m_per_s": 0.31, "states_of_both_spins_at_fermi_level_per_eV_per_atom": 0.35, "electron_phonon_coupling_lambda": 0.51, "transport_electron_phonon_coupling": 0.56, "phonon_energy_below_which_half_of_the_transport_coupling_lies_meV": 14, "phonon_energy_below_which_half_of_the_resistivity_at_77K_lies_meV": 12}, "ground_state": {"method": "r²SCAN", "program": "dft", "energy_above_hull_meV_per_atom": 32, "magnetic_order": "none"}, "notes_on_the_results": {"notes": ["The density of states is averaged over much less than 0.1 eV, and a mean over that range differs from it.", "In μΩ cm, the resistivity is 1207 times the transport coupling, λ_tr, over the square of the plasma energy in eV, times 0.95 for how fully 300 K excites the phonons, and times 1.03 for the rest: the current favours the states that scatter least, and the bands change within kT of the Fermi level. The rise with temperature and the value at 77 K are by Ziman's formula, which at 77 K lay 10 to 80% above the full Boltzmann equation in our tests.", "The mean free path is so short that a real crystal's resistivity would begin to saturate, below the value given. The wire is a square one along c, the best of three directions at right angles, whose walls scatter every electron diffusely. Wires in other directions may differ: in our two tests on cubic metals, they gave up to 7% more in NiAl, and about twice as much in ReO₃.", "The mean free path isn't scaled to the converged plasma energy, and its convergence with the mesh for the Fermi surface wasn't checked. With an eighth of the points on the mesh for the Fermi surface, the resistivity comes out within 1%, and the wire's differs by under 1%. The density of states on the mesh for the Fermi surface is 3% below the converged one, so λ is probably about as much too low. The figure that is given for the states at the Fermi level is the converged one, and not the mesh's. The phonons' own mesh wasn't refined."]}, "run_times": {"this_property": ["r²SCAN single point, 2 runs (11 atoms): 9 s (112 k-points) and 19 s (686 k-points) on 4 vCPUs (AMD EPYC).", "r²SCAN relaxation (11 atoms, 297 k-points, 2 steps): 15 s on 4 vCPUs (AMD EPYC).", "r²SCAN DFPT electron–phonon coupling with its ground state, Boltzmann resistivity and Eliashberg equations (11 atoms, 128 k-points, 16-point q-mesh, 3,456-point fine k- and q-mesh): 5.2 min on 60 vCPUs (AMD EPYC).", "Together these used 5.2 vCPU-hours."]}}